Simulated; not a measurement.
{"formula": "C10H10Br6CuN2", "space_group": "P-1", "property": "refractive index and optical absorption", "method": {"name": "r²SCAN+rVV10 by independent particles, moved to HSE06's gap, without excitons, local fields, phonons or spin–orbit coupling", "program": "dft", "known_error": "We have no test on magnets, and in our tests on 54 other crystals with direct gaps over 1.2 eV, it missed the refractive index measured below the gap by 3% on average."}, "notes": ["The onsets share the error of HSE06's gap. In our tests on 44 magnetic insulators of 3d metals, HSE06 missed the measured gap, mostly an edge of absorption, by 0.7 eV on average, and was usually too wide.", "Coordinates of k are in the reciprocal axes of the conventional cell.", "The remaining notes are on the crystal's structure and ground state.", "r²SCAN binds monovalent Cu in halides too weakly against divalent Cu and the metal, by 0.3 to 0.5 eV for each Cu atom in our tests against measurement. So it makes the real CuCl, CuBr and CuI unstable, and halides with less Cu too stable.", "Without a U, the gap in r²SCAN+rVV10 of a compound with moments on an open d shell can be several times too narrow.", "r²SCAN+rVV10 can choose the wrong magnetic order, or give one to a crystal that really has none."], "caution": "Some of these results are doubtful; see the notes after them.", "structure": {"cell": {"a": 6.5, "b": 8.492, "c": 15.915, "alpha": 89.82, "beta": 89.52, "gamma": 78.11}, "sites": [["N", "2i", 0.0946, 0.3559, 0.1323], ["N", "2i", 0.3994, 0.641, 0.5994], ["H", "2i", 0.0179, 0.5395, 0.8649], ["H", "2i", 0.0896, 0.7662, 0.7966], ["H", "2i", 0.181, 0.9754, 0.1967], ["H", "2i", 0.1932, 0.5974, 0.5086], ["H", "2i", 0.2802, 0.4742, 0.0596], ["H", "2i", 0.3314, 0.5776, 0.6433], ["H", "2i", 0.3398, 0.1312, 0.5622], ["H", "2i", 0.359, 0.7437, 0.3976], ["H", "2i", 0.3941, 0.3131, 0.3108], ["H", "2i", 0.483, 0.0265, 0.8823], ["Cu", "2i", 0.1975, 0.2826, 0.7585], ["C", "2i", 0.0591, 0.2229, 0.1707], ["C", "2i", 0.21, 0.083, 0.1663], ["C", "2i", 0.2698, 0.3606, 0.0883], ["C", "2i", 0.3242, 0.6544, 0.5208], ["C", "2i", 0.3461, 0.209, 0.4333], ["C", "2i", 0.3958, 0.0819, 0.122], ["C", "2i", 0.4149, 0.1951, 0.5159], ["C", "2i", 0.4236, 0.2221, 0.0825], ["C", "2i", 0.4171, 0.7356, 0.4614], ["C", "2i", 0.4406, 0.294, 0.3756], ["Br", "2i", 0.0214, 0.4228, 0.6406], ["Br", "2i", 0.0904, 0.2477, 0.9], ["Br", "2i", 0.1286, 0.1116, 0.3961], ["Br", "2i", 0.2526, 0.0133, 0.7104], ["Br", "2i", 0.3344, 0.7741, 0.9825], ["Br", "2i", 0.4226, 0.4645, 0.788]], "relaxed_in": "r²SCAN+rVV10", "starting_structure": "a measured one from the Crystallography Open Database"}, "values": {"refractive_index_at_long_wavelengths": 1.84, "electronic_permittivity": 3.39, "refractive_index_at_589_nm": 1.94, "refractive_index_at_589_nm_by_polarisation": {"at 49° from a": 1.84, "at 19° from c": 1.95, "at 39° from b": 2.03}, "birefringence_at_long_wavelengths": 0.156, "birefringence_at_589_nm": 0.191, "abbe_number": null, "onset_of_direct_absorption_at_1_per_μm_eV": 2.34, "onset_above_band_gap_eV": 0.16, "onset_of_direct_absorption_at_10_per_μm_eV": 2.93, "direct_absorption_at_589_nm_per_μm": 0, "efficiency_of_an_ideal_solar_cell_0.5_μm_thick_by_direct_absorption_percent": 11.6}, "ground_state": {"method": "r²SCAN+rVV10", "program": "dft", "energy_above_hull_meV_per_atom": 204, "magnetic_order": "ferromagnetic", "kind_of_order_is_decided_in_this_method": false}, "notes_on_the_results": {"notes": ["Every transition is moved up by 1.34 eV, which makes the least direct gap 2.34 eV, as in HSE06. The band gap in HSE06 is 2.18 eV, and without a phonon or the flip of a spin nothing is absorbed between the two.", "The transition across r²SCAN+rVV10's least direct gap, at a point near k = (−0.09, 0.23, 0.31), is weak: its Kane energy 2|p|²/m is 0.02 eV, as a mean over polarisations. The first transition at that point whose mean Kane energy is 1 eV or more lies 2.40 eV higher.", "Some polarisation reaches 1 per μm at 2.34 eV, and each has done so by 2.60 eV. But they don't all reach it at once until 3.76 eV.", "Up to 9 eV, the mean ε₂, smoothed by 0.1 eV, has 6 peaks, of which the lowest in energy and the most prominent are 0.55 at 2.4 eV, 2.0 at 4.7 eV, 2.9 at 6.1 eV and 2.7 at 7.6 eV.", "The mean index doesn't rise from 656 nm to 486, where it is 1.91 and 1.89, so it has no Abbe number.", "Sunlight (AM1.5G) offers 10.9 mA/cm² above the band gap of 2.18 eV, of which a film 500 nm thick on a mirror, with no reflection at its front, absorbs 6.8 by direct transitions. With only the radiative loss of a perfect absorber with that gap, a film's efficiency would be 11.6%. That is as uncertain as the absorption near the edge.", "The shift exceeds the gap that it corrects, so the strength of the absorption near the edge is uncertain. Where that absorption is strong, the index is uncertain too, even at long wavelengths. In a magnet one shift for all transitions is crude, and those within an ion's own shell, which colour many such crystals, are missing. Local fields, which are strong in a molecule or a molecular ion, would lower the index most along its bonds, and can halve the birefringence.", "The remaining notes are on the crystal's structure and ground state.", "The magnetic order is undecided, since the lowest states are too close to rank with confidence.", "The gap depends on the order: in r²SCAN+rVV10 and on the same k-points, another state, with opposed spins and no net moment, has a gap that is 0.05 eV wider."]}, "run_times": {"this_property": ["HSE06 single point with band energies (58 atoms, 8 k-points, bands at 8 k-points, spin-polarised): 1.8 min on 32 vCPUs (Intel Xeon).", "r²SCAN+rVV10 single point with independent-particle optics (58 atoms, 48 k-points, 24-point k-mesh for the optics, 302 bands, k·p interpolation between the k-points, spin-polarised): 3.6 min on 16 vCPUs (Intel Xeon).", "r²SCAN+rVV10 single point with independent-particle optics (58 atoms, 48 k-points, 1 k-point for the optics, 75 empty bands, spin-polarised): 85 s on 16 vCPUs (AMD EPYC).", "Together these used 2.3 vCPU-hours."]}}